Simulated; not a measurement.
{"series": "on hydroxylated hexagonal La₂O₃(0001), with 10.0 OH per nm²: first a precursor of Zr binds at O–H and loses NMe₂ as HNMe₂; and in this step H₂O replaces the grafted group's NMe₂ with OH, releasing HNMe₂", "what_changes": "the rest of the precursor", "about": "These values are gathered from the members' own records, and the series may have further members that aren't given here. A pair of members is compared in the methods that have both. The methods disagree on it if two put it in opposite orders, each by more than any stated margin, and it's otherwise too close to tell if one is within that margin. Signs are counted likewise. A percentage is null where the mean size is within the margin. Agreement between methods doesn't show that they're right.", "quantities": [{"quantity": "the adsorption energy, in eV", "methods_and_checks": ["Plane-wave PAW DFT on slabs in the DFT code, with no zero-point terms. A learned potential proposed the structures, r²SCAN+rVV10 converged them, and any other method is a single point on those. This sort of step missed our check against measurements. Against 4 measured apparent activation energies, of silanes with silica's OH and of water with Al–CH₃, with zero-point terms added, r²SCAN+rVV10 was off by 0.27 eV on average (31% of their mean size), and too low in 2. On the same structures the error was 0.26 eV (30%) in HSE06-D3(BJ), 0.28 eV (33%) in rev-vdW-DF2, 0.48 eV (56%) in RPBE. Of 5 differences over 0.3 eV between those cases, r²SCAN+rVV10 had the right sign in 3, and was off by 0.45 eV (55%) on average. One reference was measured in supercritical CO₂, and one is our slope through two measured rates. No barrier of a metal precursor, or on a nitride, was checked. As a rough test of energies, one molecule's ligand exchanges in r²SCAN+rVV10 released this share of a whole cycle's measured heat, which includes the film's condensation: 72% for Al₂O₃. RPBE has no dispersion term, so can put a state that dispersion binds, as it does a large adsorbed molecule, far too high. The methods' agreement is therefore also counted without it."], "members": [{"member": "Zr(NMe₂)₄", "note": "Its own record lists a doubt. In its adsorbed state a bond of the surface's own has already changed. Its path starts with one bond already parted, for which no saddle was located. Its barrier is out of a deeper well, in which a bond has already changed.", "r²SCAN+rVV10": -0.93, "HSE06-D3(BJ)": -0.89, "rev-vdW-DF2": -0.81, "RPBE": -0.34, "ωB97M-V": -0.87}, {"member": "ZrCp(NMe₂)₃", "note": "Its own record lists a doubt. In its adsorbed state a bond of the surface's own has already changed.", "r²SCAN+rVV10": -0.88, "HSE06-D3(BJ)": -0.86, "rev-vdW-DF2": -0.78, "RPBE": -0.25, "ωB97M-V": -0.78}], "agreement": {"margin": 0.03, "all methods but RPBE": {"on_each_member's_sign": {"agree": 2, "disagree": 0}, "on_each_pair's_order": {"agree": 0, "disagree": 0, "too_close_to_tell": 1}}, "all methods": {"on_each_member's_sign": {"agree": 2, "disagree": 0}, "on_each_pair's_order": {"agree": 0, "disagree": 0, "too_close_to_tell": 1}}, "HSE06-D3(BJ) against r²SCAN+rVV10": {"on_each_member's_sign": {"agree": 2, "disagree": 0}, "on_each_pair's_order": {"agree": 0, "disagree": 0, "too_close_to_tell": 1}, "mean_difference": 0.03, "mean_absolute_difference_as_percent_of_the_mean_size": 3.3, "mean_absolute_difference_in_changes_between_members_as_percent_of_their_mean_size": 40.0}, "rev-vdW-DF2 against r²SCAN+rVV10": {"on_each_member's_sign": {"agree": 2, "disagree": 0}, "on_each_pair's_order": {"agree": 0, "disagree": 0, "too_close_to_tell": 1}, "mean_difference": 0.11, "mean_absolute_difference_as_percent_of_the_mean_size": 12.2, "mean_absolute_difference_in_changes_between_members_as_percent_of_their_mean_size": 40.0}, "ωB97M-V against r²SCAN+rVV10": {"on_each_member's_sign": {"agree": 2, "disagree": 0}, "on_each_pair's_order": {"agree": 1, "disagree": 0}, "mean_difference": 0.08, "mean_absolute_difference_as_percent_of_the_mean_size": 8.8, "mean_absolute_difference_in_changes_between_members_as_percent_of_their_mean_size": 80.0}, "RPBE against r²SCAN+rVV10": {"on_each_member's_sign": {"agree": 2, "disagree": 0}, "on_each_pair's_order": {"agree": 1, "disagree": 0}, "mean_difference": 0.61, "mean_absolute_difference_as_percent_of_the_mean_size": 67.4, "mean_absolute_difference_in_changes_between_members_as_percent_of_their_mean_size": 80.0}}}, {"quantity": "the reaction energy, in eV", "methods_and_checks": ["Plane-wave PAW DFT on slabs in the DFT code, with no zero-point terms. A learned potential proposed the structures, r²SCAN+rVV10 converged them, and any other method is a single point on those. This sort of step missed our check against measurements. Against 4 measured apparent activation energies, of silanes with silica's OH and of water with Al–CH₃, with zero-point terms added, r²SCAN+rVV10 was off by 0.27 eV on average (31% of their mean size), and too low in 2. On the same structures the error was 0.26 eV (30%) in HSE06-D3(BJ), 0.28 eV (33%) in rev-vdW-DF2, 0.48 eV (56%) in RPBE. Of 5 differences over 0.3 eV between those cases, r²SCAN+rVV10 had the right sign in 3, and was off by 0.45 eV (55%) on average. One reference was measured in supercritical CO₂, and one is our slope through two measured rates. No barrier of a metal precursor, or on a nitride, was checked. As a rough test of energies, one molecule's ligand exchanges in r²SCAN+rVV10 released this share of a whole cycle's measured heat, which includes the film's condensation: 72% for Al₂O₃. RPBE has no dispersion term, so can put a state that dispersion binds, as it does a large adsorbed molecule, far too high. The methods' agreement is therefore also counted without it."], "members": [{"member": "Zr(NMe₂)₄", "note": "Its own record lists a doubt. Its barrier is out of a deeper well, in which a bond has already changed.", "r²SCAN+rVV10": -0.66, "HSE06-D3(BJ)": -0.62, "rev-vdW-DF2": -0.66, "RPBE": -1.1, "ωB97M-V": -0.67}, {"member": "ZrCp(NMe₂)₃", "note": "Its own record lists a doubt.", "r²SCAN+rVV10": -0.95, "HSE06-D3(BJ)": -0.84, "rev-vdW-DF2": -0.9, "RPBE": -1.18, "ωB97M-V": -0.93}], "agreement": {"margin": 0.03, "all methods but RPBE": {"on_each_member's_sign": {"agree": 2, "disagree": 0}, "on_each_pair's_order": {"agree": 1, "disagree": 0}}, "all methods": {"on_each_member's_sign": {"agree": 2, "disagree": 0}, "on_each_pair's_order": {"agree": 1, "disagree": 0}}, "HSE06-D3(BJ) against r²SCAN+rVV10": {"on_each_member's_sign": {"agree": 2, "disagree": 0}, "on_each_pair's_order": {"agree": 1, "disagree": 0}, "mean_difference": 0.075, "mean_absolute_difference_as_percent_of_the_mean_size": 9.3, "mean_absolute_difference_in_changes_between_members_as_percent_of_their_mean_size": 24.1}, "rev-vdW-DF2 against r²SCAN+rVV10": {"on_each_member's_sign": {"agree": 2, "disagree": 0}, "on_each_pair's_order": {"agree": 1, "disagree": 0}, "mean_difference": 0.025, "mean_absolute_difference_as_percent_of_the_mean_size": 3.1, "mean_absolute_difference_in_changes_between_members_as_percent_of_their_mean_size": 17.2}, "ωB97M-V against r²SCAN+rVV10": {"on_each_member's_sign": {"agree": 2, "disagree": 0}, "on_each_pair's_order": {"agree": 1, "disagree": 0}, "mean_difference": 0.005, "mean_absolute_difference_as_percent_of_the_mean_size": 1.9, "mean_absolute_difference_in_changes_between_members_as_percent_of_their_mean_size": 10.3}, "RPBE against r²SCAN+rVV10": {"on_each_member's_sign": {"agree": 2, "disagree": 0}, "on_each_pair's_order": {"agree": 1, "disagree": 0}, "mean_difference": -0.335, "mean_absolute_difference_as_percent_of_the_mean_size": 41.6, "mean_absolute_difference_in_changes_between_members_as_percent_of_their_mean_size": 72.4}}}]}